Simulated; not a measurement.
{"formula": "Ag3GeF6", "space_group": "Pnnm", "property": "Bader charges", "method": {"name": "r²SCAN, with Bader's analysis of the density", "program": "our DFT code", "known_error": "In our tests on over 100 crystals, our DFT code's and VASP's mean charges of an element differed by 0.01 e in the median, and by about 0.3 e at most, in perchlorates, where our DFT code's match a calculation with all the electrons."}, "notes": ["Sites are numbered by element in the order of the structure's list, and are given only where an element's atoms differ by 0.05 e or more.", "A Bader charge is not an oxidation state: in a salt it's usually smaller, and in an alloy it also counts how the atoms share the space.", "Our own script averages the atoms' charges, and gives any maximum of the density on a bond between two like atoms of a non-metal or metalloid to those atoms.", "Electrons between the atoms, as in an electride, count as an atom's unless the density has a maximum there."], "caution": "The crystal's structure or ground state is in some doubt; see the notes after the results.", "values": {"mean_charges_e": {"Ag": 0.57, "Ge": 2.77, "F": -0.75}, "charges_of_unlike_sites_e": {"Ag1": 0.5, "Ag2": 0.61}, "mean_basin_volumes_Å3": {"Ag": 19.0, "Ge": 5.5, "F": 12.4}}, "structure": {"cell": {"a": 5.006, "b": 6.998, "c": 7.82}, "sites": [["Ag", "2a", 0, 0, 0], ["Ag", "4f", 0, 0.5, 0.3207], ["Ge", "2b", 0, 0, 0.5], ["F", "4g", 0.2003, 0.3603, 0], ["F", "8h", 0.1378, 0.154, 0.3343]], "relaxed_in": "r²SCAN", "starting_structure": "a calculated one from the Alexandria database"}, "ground_state": {"method": "r²SCAN", "program": "our DFT code", "energy_above_hull_meV_per_atom": 97, "magnetic_order": "none"}, "notes_on_the_results": {"notes": ["The remaining notes are on the crystal's structure and ground state.", "In our runs, under 1% of the halogen-rich crystals that began from a measured structure were metals without moments. So the real crystal may distort, split its valences or take moments, and have a gap, though HSE06 seldom opened one in such a metal's own structure."]}, "run_times": {"this_property": ["Our DFT code, r²SCAN single point with Bader charges (20 atoms, 320 k-points): 18 s on 16 vCPUs (AMD EPYC)."]}}